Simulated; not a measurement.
{"formula": "Nb2W3Mo2", "space_group": "R-3m", "property": "plasma frequency and Fermi velocity", "method": {"name": "r²SCAN", "program": "The DFT code and BoltzTraP2 26.3.1", "known_error": "In our tests on 28 metals, its plasma frequencies missed the measured ones by 13% in the median and were mostly too high, most of all in the magnets Fe and FeSn, at 1.7 and 2.6 times the measured."}, "notes": ["BoltzTraP2 interpolated the bands from 3806 irreducible k-points. The sums over the Fermi surface are at 300 K, without spin–orbit coupling. The plasma frequency is Drude's, unscreened. All electrons are taken to have one mean free path λ, which isn't calculated. Correlations that make electrons heavier are left out."], "structure": {"cell": {"a": 4.517, "c": 19.381}, "sites": [["Nb", "6c", 0, 0, 0.4268], ["W", "3a", 0, 0, 0], ["W", "6c", 0, 0, 0.1441], ["Mo", "6c", 0, 0, 0.2853]], "relaxed_in": "r²SCAN", "starting_structure": "a calculated one from the Alexandria database"}, "values": {"plasma_frequency_eV": 6.51, "rms_fermi_velocity_1e5_m_per_s": 7.9, "resistivity_times_mean_free_path_1e-16_ohm_m2": 9.61, "lowest_plasma_frequency_eV": 6.18, "highest_plasma_frequency_eV": 6.67, "resistivity_times_mean_free_path_along_best_axis_1e-16_ohm_m2": 9.41, "resistivity_times_mean_free_path_along_worst_axis_1e-16_ohm_m2": 10.0}, "ground_state": {"method": "r²SCAN", "program": "dft", "energy_above_hull_meV_per_atom": 1, "magnetic_order": "none"}, "notes_on_the_results": {"notes": ["The plasma frequency is 6.67 eV in the ab plane and 6.18 along c, with a root mean square of 6.51. On their own k-mesh, these sums have 0.42 states per eV and atom at the Fermi level.", "The resistivity times λ is 9.41 × 10⁻¹⁶ Ω m² in the ab plane and 10.0 along c, with a harmonic mean of 9.61."]}, "run_times": {"this_property": ["r²SCAN single point with band energies, 2 runs (7 atoms, 392 k-points): 13 s (bands at 80 k-points) and 19 s (bands at 213 k-points) on 4 vCPUs (AMD EPYC).", "r²SCAN single point with band energies, 9 runs (7 atoms, 392 k-points): from 9 s (bands at 320 k-points) to 20 s (bands at 1,513 k-points) on 16 vCPUs (AMD EPYC), summing to 1.9 min.", "BoltzTraP2, band interpolation and Boltzmann transport, 4 runs (7 atoms, 5 bands): from 10 s (80 irreducible k-points) to 20 s (1,513 irreducible k-points) on 4 vCPUs (Intel Xeon), summing to 53 s.", "BoltzTraP2, band interpolation and Boltzmann transport (7 atoms, 5 bands, 3,806 irreducible k-points): 59 s on 32 vCPUs (Intel Xeon).", "Together these used 68 vCPU-minutes."]}}